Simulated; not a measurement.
{"formula": "Mn4AsP3", "space_group": "Pmm2", "property": "band gap", "method": {"name": "HSE06, without phonons or spin–orbit coupling", "program": "dft", "known_error": "In our tests HSE06 closed several narrow gaps, of up to 0.3 eV, and an optical one of 0.75 eV. A zero can also be false where the real crystal has a lower symmetry."}, "notes": ["The run keeps the crystal's symmetry, so it could miss a gap that needs orbitals or charges to order.", "The remaining notes are on the crystal's structure and ground state.", "r²SCAN can give a metal moments that are too large, or that the real one lacks, and can choose the wrong order.", "r²SCAN's large moments on Mn made several metals' volumes over 5% too large in our tests."], "values": {"band_gap_eV": 0.0}, "structure": {"cell": {"a": 3.517, "b": 5.656, "c": 6.032}, "sites": [["Mn", "2g", 0, 0.2543, 0], ["Mn", "2h", 0.5, 0.2576, 0.4797], ["As", "1a", 0, 0, 0.6544], ["P", "1b", 0, 0.5, 0.3262], ["P", "1c", 0.5, 0, 0.1547], ["P", "1d", 0.5, 0.5, 0.8209]], "relaxed_in": "r²SCAN", "starting_structure": "a calculated one from the Materials Project"}, "ground_state": {"method": "r²SCAN", "program": "dft", "energy_above_hull_meV_per_atom": 28, "band_gap_eV": 0.0, "magnetic_order": "antiferromagnetic"}, "notes_on_the_results": {"notes": ["The remaining notes are on the crystal's structure and ground state.", "The crystal's relaxation began in space group Pm with 8 atoms in the primitive cell, and ended within 0.03 Å of the higher symmetry of space group Pmm2.", "Another structure of this formula, one from the Materials Project in space group Pmm2 too but with its atoms arranged differently, lies 12 meV per atom below the crystal."]}, "run_times": {"this_property": ["HSE06 single point with band energies (16 atoms, 72 k-points, bands at 7 k-points, spin-polarised): 1.9 min on 16 vCPUs (AMD EPYC).", "HSE06 single point (16 atoms, 72 k-points, spin-polarised): 69 s on 16 vCPUs (AMD EPYC).", "Together these used 49 vCPU-minutes."]}}